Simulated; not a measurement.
{"formula": "CuRuF5", "space_group": "Imm2", "property": "infrared spectrum", "method": {"name": "PBEsol+U (U = 7 eV on Cu and 3.5 eV on Ru), from the harmonic vibrations at Γ and the Born charges", "program": "dft", "known_error": "In our tests of r²SCAN on 200 measured infrared and Raman lines of 41 crystals, half of the frequencies were within 1.6% and nine in ten within 7%, soft ones worst, but no intensity was compared with a measurement; none of those tests was on a magnet or was in PBEsol+U."}, "notes": ["By symmetry, the optical modes are 2Ag + B1g + B2g + 2B3g, seen in Raman spectra alone; and 4B1u + 4B2u + 4B3u, seen in infrared spectra alone.", "Only a few kinds of bond are examined in naming a mode's motion, so it may also stretch others.", "The magnetic order has less symmetry than the atoms, and the modes are averaged over its domains, so any splitting that it causes is left out.", "The lines are at their harmonic, transverse frequencies, and a negative one is imaginary. Stability away from Γ wasn't calculated. Intensities are areas, averaged over directions and for a mole of the formula as it's written. A relative one has the largest as 100, and is null where symmetry forbids the line. Brackets give the direction of the field that is absorbed. Only the main shares of the kinetic energy are given.", "HSE06, or a U, can also open a gap in a crystal that is really a metal, and an insulator's response then doesn't apply to it.", "The remaining notes are on the crystal's structure and ground state.", "Without a U, r²SCAN can turn an insulating oxide or halide with moments into a metal.", "r²SCAN can give a metal moments that are too large, or that the real one lacks, and can choose the wrong order."], "caution": "Some of these results are doubtful; see the notes after them.", "values": {"infrared_active_lines": 12, "strongest_line_cm-1": null, "as_calculated_for_the_unstable_structure": {"strongest_line_cm-1": 575, "its_intensity_km_per_mol": 786, "total_intensity_km_per_mol": 2367, "highest_polar_longitudinal_frequency_cm-1": 687, "lines": [{"frequency_cm-1": -35, "symmetry": "B2u (∥ b)", "relative_intensity": 4, "raman_active": false, "kinetic_energy": "F 75%, Cu 25%"}, {"frequency_cm-1": -27, "symmetry": "B3g", "relative_intensity": null, "raman_active": true, "kinetic_energy": "F 100%"}, {"frequency_cm-1": 30, "symmetry": "B3u (∥ a)", "relative_intensity": 6, "raman_active": false, "kinetic_energy": "Cu 74%, F 15%"}, {"frequency_cm-1": 73, "symmetry": "B2u (∥ b)", "relative_intensity": 5, "raman_active": false, "kinetic_energy": "Cu 49%, F 41%"}, {"frequency_cm-1": 113, "symmetry": "B1g", "relative_intensity": null, "raman_active": true, "kinetic_energy": "F 100%"}, {"frequency_cm-1": 134, "symmetry": "B1u (∥ c)", "relative_intensity": 2, "raman_active": false, "kinetic_energy": "F 80%, Cu 20%"}, {"frequency_cm-1": 135, "symmetry": "B2g", "relative_intensity": null, "raman_active": true, "kinetic_energy": "F 100%"}, {"frequency_cm-1": 163, "symmetry": "B1u (∥ c)", "relative_intensity": 5, "raman_active": false, "kinetic_energy": "Cu 48%, F 47%"}, {"frequency_cm-1": 182, "symmetry": "B3u (∥ a)", "relative_intensity": 1, "raman_active": false, "kinetic_energy": "F 86%"}, {"frequency_cm-1": 195, "symmetry": "B3g", "relative_intensity": null, "raman_active": true, "kinetic_energy": "F 100%"}, {"frequency_cm-1": 214, "symmetry": "B2u (∥ b)", "relative_intensity": 0, "raman_active": false, "kinetic_energy": "F 78%, Ru 20%"}, {"frequency_cm-1": 233, "symmetry": "B1u (∥ c)", "relative_intensity": 1, "raman_active": false, "kinetic_energy": "F 63%, Ru 30%"}, {"frequency_cm-1": 274, "symmetry": "B3u (∥ a)", "relative_intensity": 8, "raman_active": false, "kinetic_energy": "F 78%, Ru 22%"}, {"frequency_cm-1": 527, "symmetry": "B2u (∥ b)", "relative_intensity": 74, "raman_active": false, "kinetic_energy": "F 69%, Ru 31%", "motion": "stretches Ru–F"}, {"frequency_cm-1": 531, "symmetry": "Ag", "relative_intensity": null, "raman_active": true, "kinetic_energy": "F 100%", "motion": "stretches Ru–F"}, {"frequency_cm-1": 575, "symmetry": "B3u (∥ a)", "relative_intensity": 100, "raman_active": false, "kinetic_energy": "F 84%, Ru 16%", "motion": "stretches Ru–F"}, {"frequency_cm-1": 599, "symmetry": "Ag", "relative_intensity": null, "raman_active": true, "kinetic_energy": "F 100%", "motion": "stretches Ru–F"}, {"frequency_cm-1": 610, "symmetry": "B1u (∥ c)", "relative_intensity": 94, "raman_active": false, "kinetic_energy": "F 74%, Ru 26%", "motion": "stretches Ru–F"}]}}, "structure": {"cell": {"a": 6.435, "b": 7.603, "c": 3.934}, "sites": [["Cu", "2a", 0, 0, 0], ["Ru", "2b", 0, 0.5, 0.0635], ["F", "2b", 0, 0.5, 0.5636], ["F", "4c", 0.199, 0, 0.5611], ["F", "4d", 0, 0.2446, 0.0835]], "relaxed_in": "r²SCAN", "starting_structure": "a calculated one from the Alexandria database"}, "ground_state": {"method": "r²SCAN", "program": "dft", "energy_above_hull_meV_per_atom": 90, "magnetic_order": "ferromagnetic"}, "notes_on_the_results": {"notes": ["Those differ slightly, which adds to the error of any difference between the runs, and can by itself fail a check.", "In r²SCAN the gap is under 0.3 eV, so the crystal was relaxed again in PBEsol+U, with a U of 7 eV on Cu and 3.5 eV on Ru. These results are for that crystal, and the structure that is given is the one from which it began. The new cell is 4.5% larger, with the space group Immm, and its gap on the k-mesh is 0.68 eV. Any axes, sites and symmetries in these results are that group's.", "The second strongest line, at 610 cm⁻¹, is 94% as strong as the strongest, so a small error could make them change places. No line or strength counts as a value, since the structure is unstable.", "The Born charges, as means over directions and each element's atoms, are 1.42 for Cu, 4.31 for Ru and −1.15 for F. A line's dipole needn't follow from the mean Born charges, since their principal values run from −3.43 to −0.34 for F.", "An imaginary frequency means that in PBEsol+U the crystal would distort along that vibration. Moving the atoms along the vibration at 35i cm⁻¹ would lower the space group to Imm2.", "The crystal has no gap in r²SCAN, and a separate run found one of 0.21 eV in HSE06.", "The remaining notes are on the crystal's structure and ground state.", "The ground state leaves out spin–orbit coupling, which is strong on Ru, and can change or remove the moments, and with them the order and any gap."]}, "run_times": {"this_property": ["PBEsol+U single point, 4 runs (7 atoms, spin-polarised): from 7 s (45 k-points, light settings) to 27 s (360 k-points) on 4 vCPUs (Intel Xeon), summing to 64 s.", "PBEsol+U search for the lowest filling of the orbitals, 2 runs (7 atoms, 32 k-points, spin-polarised, light settings): 12 s to 3.9 min each on 4 vCPUs (Intel Xeon).", "PBEsol+U relaxation, 2 runs (7 atoms, spin-polarised): 19 s (360 k-points, 2 steps) and 71 s (400 k-points, 13 steps) on 16 vCPUs (Intel Xeon).", "PBEsol+U relaxation (7 atoms, 192 k-points, spin-polarised, 6 steps): 37 s on 4 vCPUs (Intel Xeon).", "PBEsol+U single point (7 atoms, 45 k-points, spin-polarised, light settings): 10 s on 4 vCPUs (Intel Xeon).", "PBEsol+U single point with band energies (7 atoms, 360 k-points, bands at 231 k-points, spin-polarised): 17 s on 16 vCPUs (Intel Xeon).", "PBEsol+U single point with band energies, 2 runs (7 atoms, 360 k-points, spin-polarised): 24 s (bands at 15 k-points) and 26 s (bands at 31 k-points) on 4 vCPUs (Intel Xeon).", "PBEsol+U DFPT Γ-point phonons, permittivity and Born charges with their ground state (7 atoms, 256 k-points, further k-points of its own for the field's response, spin-polarised): 2.0 min on 16 vCPUs (Intel Xeon).", "PBEsol+U DFPT Γ-point phonons with their ground state (7 atoms, 1,215 k-points, spin-polarised): 2.3 min on 16 vCPUs (Intel Xeon).", "Together these used 2.1 vCPU-hours."]}}